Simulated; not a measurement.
{"formula": "SmN", "space_group": "Fm-3m", "property": "lattice thermal conductivity", "of": {"temperature_K": 300}, "method": {"name": "harmonic phonons by finite displacements in r²SCAN", "program": "Our DFT code for the forces and phonopy 4.13 for the interpolation, with our own scripts for the force constants and sums", "known_error": "In our tests of r²SCAN, 11 of 136 crystals with a measured structure had an imaginary mode, and in 7 crystals whose lowest mode was at 20i to 73i cm⁻¹, VASP's lay within 9 cm⁻¹ of it."}, "notes": ["In our runs in r²SCAN the transverse optical mode of such rare-earth nitrides was soft, and imaginary in LaN, NdN and SmN, whose measured structures are cubic. Other calculations also find cubic LaN unstable at 0 K, but stable at 500 K (Chen et al., arXiv:2104.12879). So the real mode may be much stiffer at room temperature, and any value that rests on it is doubtful.", "Our tests of these vibrations against measurement had no crystal with a partly filled 4f shell in the core.", "The remaining notes are on the crystal's structure and ground state.", "Sm is calculated as trivalent, with its 4f electrons held in the core, so their moment and levels are left out. Its PAW file is pslibrary's, regenerated with an added f projector that was set by agreement with VASP.", "Sm's empty 4f level may really lie below the conduction band, and narrow the gap."], "caution": "Some of these results are doubtful; see the notes after them.", "values": {"conductivity_W_per_m_K": null}, "structure": {"cell": {"a": 5.054}, "sites": [["Sm", "4a", 0, 0, 0], ["N", "4b", 0.5, 0.5, 0.5]], "relaxed_in": "r²SCAN", "starting_structure": "a measured one from the Crystallography Open Database"}, "ground_state": {"method": "r²SCAN", "program": "our DFT code", "energy_above_hull_meV_per_atom": 0, "magnetic_order_without_4f_moments": "none"}, "notes_on_the_results": {"notes": ["No conductivity was calculated, since the Boltzmann equation needs every phonon to be real.", "With so small a gap the electrons are smeared by 0.15 eV, as a metal's are, which can put some of them across it.", "There are imaginary modes at 1 of the 8 wavevectors that were calculated. The lowest calculated mode is 44i cm⁻¹ at Γ. It has 91% of its kinetic energy on N. N moves furthest. So the crystal would distort at 0 K, unless zero-point motion prevents it. Heat can make such a structure stable, which harmonic phonons can't show.", "The remaining notes are on the crystal's structure and ground state.", "In r²SCAN, a gap as narrow as this crystal's is often half the real one, or less."]}, "run_times": {"this_property": ["Our DFT code, r²SCAN single point, 2 runs (2 atoms): 6 s (20×20×20 k-mesh) and 15 s (28×28×28 k-mesh) on 4 vCPUs (AMD EPYC).", "Our DFT code, r²SCAN single point, 13 runs: from 19 s (2 atoms, 20×20×20 k-mesh) to 68 s (8 atoms, 2,000 k-points) on 16 vCPUs (AMD EPYC), summing to 8.8 min.", "phonopy, phonon spectrum and thermal properties from given force constants (2 atoms): 1 s on 4 vCPUs (AMD EPYC).", "phonopy, phonon density of states from given force constants (2 atoms): 2 s on 4 vCPUs (AMD EPYC).", "Together these used 2.4 vCPU-hours."]}}